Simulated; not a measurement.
{"formula": "Ca3SnN", "space_group": "Pm-3m", "property": "Bader charges", "method": {"name": "r²SCAN, with Bader's analysis of the density", "program": "our DFT code", "known_error": "In our tests on over 100 crystals, our DFT code's and VASP's mean charges of an element differed by 0.01 e in the median, and by about 0.3 e at most, in perchlorates, where our DFT code's match a calculation with all the electrons."}, "notes": ["A Bader charge is not an oxidation state: in a salt it's usually smaller, and in an alloy it also counts how the atoms share the space.", "Our own script averages the atoms' charges, and gives any maximum of the density on a bond between two like atoms of a non-metal or metalloid to those atoms.", "Electrons between the atoms, as in an electride, count as an atom's unless the density has a maximum there.", "The values leave out spin–orbit coupling."], "caution": "The crystal's structure or ground state is in some doubt; see the notes after the results.", "structure": {"cell": {"a": 4.885}, "sites": [["Ca", "3c", 0, 0.5, 0.5], ["Sn", "1a", 0, 0, 0], ["N", "1b", 0.5, 0.5, 0.5]], "relaxed_in": "r²SCAN", "starting_structure": "a calculated one from the Alexandria database"}, "values": {"mean_charges_e": {"Ca": 1.37, "Sn": -2.09, "N": -2.01}, "mean_basin_volumes_Å3": {"Ca": 14.5, "Sn": 52.8, "N": 20.3}}, "ground_state": {"method": "r²SCAN", "program": "our DFT code", "energy_above_hull_meV_per_atom": 0, "magnetic_order": "ferromagnetic"}, "notes_on_the_results": {"notes": ["The remaining notes are on the crystal's structure and ground state.", "Learned potentials relaxed some other structures of this formula and put them higher, and DFT didn't calculate them, so one may still be lower.", "DFT often gives a metal weak moments that the real one lacks, so this one's may not be real.", "Spin–orbit coupling takes the ground state's largest spin moment from 0.27 to 0.09 μB."]}, "run_times": {"this_property": ["Our DFT code, r²SCAN single point with Bader charges (5 atoms, 686 k-points, spin-polarised): 19 s on 4 vCPUs (AMD EPYC)."]}}